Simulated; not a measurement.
{"formula": "Zr2Ta3Ir", "space_group": "P6_3/mmc", "property": "surface energy and work function", "of": {"face": "(0 0 0 1)", "termination": "half a plane of Ir, with Zr at 0.51 Å beneath it as cut"}, "method": {"name": "r²SCAN on a slab", "program": "dft", "known_error": "In our r²SCAN tests, work functions were 0.2 eV too low on average and up to 0.7 (37 faces of 16 crystals), and five elements' mean surface energies within 21% of measurement; compounds' are untested."}, "notes": ["The surface stress is rough: in our test on one face of a metal, it went from 0.8 to 1.9 N/m with the mesh and the thickness.", "The cut leaves half of one plane on each side, and a face that ends in a whole plane can have very different values.", "The cut breaks 22.4 Zr–Ta (3.11 Å), 11.2 Ta–Ir (2.70 Å), 11.2 Zr–Ir (3.25 Å) and 11.2 Zr–Zr (3.37 Å) bonds per nm², for the two new faces together.", "The slab is bare and stoichiometric. A learned potential (PET-OMat) chose its cut and starting positions, from which r²SCAN relaxed it. A reconstruction may have been missed, and no other thickness was tried.", "The values leave out spin–orbit coupling."], "structure": {"cell": {"a": 5.564, "c": 8.651}, "sites": [["Zr", "4f", "1/3", "2/3", 0.0587], ["Ta", "6h", 0.8315, 0.663, 0.25], ["Ir", "2a", 0, 0, 0]], "relaxed_in": "r²SCAN", "starting_structure": "a guess, made by putting other elements into another crystal's structure, and relaxing or resizing it with learned potentials", "slab": {"atoms": 48, "thickness_A": 17.3, "surface_cell": {"a": 5.56, "b": 9.64, "gamma": 90.0}}}, "values": {"surface_energy_J_per_m2": 2.89, "work_function_eV": 3.38, "tensile_surface_stress_averaged_over_directions_N_per_m": 2.4, "outer_atoms_move_out_from_slab_middle_A": {"Ir": -0.27}}, "ground_state": {"method": "r²SCAN", "program": "dft", "energy_above_hull_meV_per_atom": 0, "magnetic_order": "none"}, "notes_on_the_results": {"notes": ["Another cut of this face gives 2.88 J/m², as the mean of its two sides.", "Another cut of this face gives 2.79 J/m², as the mean of its two sides."]}, "run_times": {"this_property": ["The learned potential PET-OMat, first guess at the structure, which DFT may not use (12 atoms): 12 s on 4 vCPUs (AMD EPYC).", "The learned potential PET-OMat, screening and relaxations of candidate slabs, 4 runs (at most 112 atoms): from 41 s to 2.6 min (both of those: 1 face) on 16 vCPUs, summing to 6.3 min.", "r²SCAN relaxation in a fixed cell, 7 runs (cell with vacuum): from 34 s (24 atoms, 49 k-points, 6 steps) to 7.3 min (72 atoms, 16 k-points, 8 steps) on 16 vCPUs (Intel Xeon), summing to 20 min.", "r²SCAN single point, 12 runs: from 30 s (12 atoms, 980 k-points) to 3.7 min (36 atoms, 60 k-points, cell with vacuum) on 16 vCPUs (Intel Xeon), summing to 24 min.", "r²SCAN single point (12 atoms, 800 k-points): 31 s on 4 vCPUs (Intel Xeon).", "Together these used 13 vCPU-hours.", "These runs were for 7 cuts of its faces together."]}}